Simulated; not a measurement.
{"formula": "SrAuBi", "space_group": "P6_3/mmc", "property": "relaxed structure and formation energy", "method": {"name": "r²SCAN+rVV10", "program": "dft", "known_error": "On compounds with a large volume per atom in our tests, it missed measured formation enthalpies by 0.06 eV per atom and volumes by 1.7% on average. Its competing phases and elements may have used one too. Put on one zero, their energies agreed within 0.13 meV per atom in nine of ten, but about one magnetic run in fifty ended in another state."}, "notes": ["A learned potential took the relaxation's first steps, and DFT finished it. No distortion of lower symmetry was looked for, except any that an order of spins or orbitals brings, so the crystal may be unstable against one.", "The values with spin–orbit coupling rest on a further run, with no atom moved. All the others leave it out. In our tests on four compounds of Pb, formation energies lay 0.12 eV per atom below measured enthalpies on average without the coupling, and 0.03 below with it.", "The hull is built from a list of measured and predicted phases of these elements, in the same method. Most of those were relaxed by a learned potential and then loosely by DFT, which in a few left the potential's cell as it was.", "In our tests the cohesive energies of 22 transition metals missed by 0.4 eV per atom on average, and a compound carries its elements' errors in proportion.", "Without spin–orbit coupling, which lowers free atoms of Tl, Pb, Bi and Po, the cohesive energy is too high.", "The states at the Fermi level are averaged over about 0.1 eV."], "caution": "Some of these results are doubtful; see the notes after them.", "structure": {"cell": {"a": 4.83, "c": 8.7}, "sites": [["Sr", "2a", 0, 0, 0], ["Au", "2c", "1/3", "2/3", 0.25], ["Bi", "2d", "1/3", "2/3", 0.75]], "relaxed_in": "r²SCAN+rVV10", "before_relaxation": {"source": "a calculated one from the Open Quantum Materials Database", "space_group": "P6_3/mmc", "cell": {"a": 4.887, "c": 8.801}, "sites": [["Sr", "2a", 0, 0, 0], ["Au", "2c", "1/3", "2/3", 0.25], ["Bi", "2d", "1/3", "2/3", 0.75]]}}, "values": {"formation_energy_eV_per_atom": -0.83, "energy_above_hull_meV_per_atom": 0, "cohesive_energy_eV_per_atom": 3.6, "band_gap_eV": 0.0, "states_at_fermi_level_per_eV_per_atom": 0.04, "unenhanced_sommerfeld_coefficient_mJ_per_K2_per_mol_of_atoms": 0.08, "density_g_per_cm3": 9.33, "volume_Å3_per_atom": 29.29, "magnetic_order": "none", "formation_energy_with_spin_orbit_eV_per_atom": -0.809, "band_gap_with_spin_orbit_eV": 0.0, "states_at_fermi_level_with_spin_orbit_per_eV_per_atom": 0.03, "dimensions_of_bonding": 3, "is_polar": false, "nearest_neighbours_Å": {"Au–Bi": 2.79, "Sr–Au": 3.54}, "neighbours": {"Sr": "6 Au at 3.54 Å and 6 Bi at 3.54 Å", "Au": "3 Bi at 2.79 Å and 6 Sr at 3.54 Å", "Bi": "3 Au at 2.79 Å and 6 Sr at 3.54 Å"}, "lowest_mixture_of_other_formulas": [{"formula": "Sr3Au4Bi2", "space_group": "C2/m", "share_of_atoms": 0.75, "formation_energy_eV_per_atom": -0.777, "structure_is_from": "Alexandria"}, {"formula": "SrBi2", "space_group": "P2_1/m", "share_of_atoms": 0.25, "formation_energy_eV_per_atom": -0.726, "structure_is_by_analogy": true}], "energy_above_that_mixture_meV_per_atom": -66}, "measured": ["Measured: volume 28.80 Å³/atom (diffraction)."], "notes_on_the_results": {"notes": ["The formation energy is relative to fcc Sr (ferromagnetic in r²SCAN+rVV10, unlike the real metal; the moments lower it by about 8 meV per atom), fcc Au and rhombohedral Bi.", "Learned potentials relaxed some other structures of this formula and put them higher, and DFT didn't calculate them, so one may still be lower. Of those with another symmetry than this one, the nearest is in space group F-43m, and is estimated to lie about 35 meV per atom higher.", "The relaxed crystal is itself among the listed phases.", "No lower state came from starting with parallel spins.", "It has no gap, as the valence and conduction bands overlap, by at least 0.25 eV.", "With spin–orbit coupling it has no gap, as the valence and conduction bands overlap by at least 0.16 eV. Without it there is none, as they overlap by at least 0.25 eV. The two overlaps come from different k-points, so a change in them needn't all be the coupling's."]}, "run_times": {"relaxation_and_ground_state": ["The learned potential PET-MAD, first guess at the structure, which DFT may not use (6 atoms): 14 s on 4 vCPUs (Intel Xeon).", "r²SCAN+rVV10 single point, 6 runs (6 atoms): from 5 s (75 k-points, spin-polarised) to 15 s (600 k-points) on 4 vCPUs (AMD EPYC), summing to 61 s.", "r²SCAN+rVV10 relaxation, 2 runs (6 atoms): 10 s (320 k-points, 3 steps) and 18 s (144 k-points, 5 steps) on 4 vCPUs (AMD EPYC).", "r²SCAN+rVV10 single point with band energies, 2 runs (6 atoms, 320 k-points): 7 s (bands at 128 k-points) and 13 s (bands at 349 k-points) on 16 vCPUs (AMD EPYC).", "r²SCAN+rVV10 single point with band energies (6 atoms, 320 k-points, bands at 12 k-points): 8 s on 4 vCPUs (AMD EPYC).", "r²SCAN+rVV10 single point with density of states (6 atoms, 144 k-points, 1,152-point k-mesh for the density of states): 12 s on 4 vCPUs (AMD EPYC).", "r²SCAN+rVV10+SOC single point with density of states (6 atoms, 144 k-points, 1,152-point k-mesh for the density of states): 39 s on 16 vCPUs (AMD EPYC).", "r²SCAN+rVV10+SOC single point with band energies (6 atoms, 144 k-points, bands at 10 k-points): 9 s on 16 vCPUs (AMD EPYC).", "Together these used 26 vCPU-minutes."]}}